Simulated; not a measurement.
{"formula": "Y6BiSb5", "space_group": "C2/m", "property": "band gap", "method": {"name": "HSE06, without phonons or spin–orbit coupling, but for the values that name the coupling", "program": "dft", "known_error": "In our tests HSE06 closed several narrow gaps, of up to 0.3 eV, and an optical one of 0.75 eV. A zero can also be false where the real crystal has a lower symmetry."}, "values": {"band_gap_eV": 0.0, "band_gap_with_spin_orbit_eV": 0.0}, "structure": {"cell": {"a": 7.595, "b": 13.151, "c": 7.598, "beta": 109.44}, "sites": [["Y", "4i", 0.2528, 0, 0.7488], ["Y", "8j", 0.2477, 0.3317, 0.7481], ["Bi", "2a", 0, 0, 0], ["Sb", "2d", 0, 0.5, 0.5], ["Sb", "4g", 0, 0.3332, 0], ["Sb", "4h", 0, 0.1656, 0.5]], "relaxed_in": "r²SCAN+rVV10", "starting_structure": "a calculated one from the Alexandria database"}, "ground_state": {"method": "r²SCAN+rVV10", "program": "dft", "energy_above_hull_meV_per_atom": 0, "band_gap_eV": 0.0, "band_gap_with_spin_orbit_eV": 0.0, "magnetic_order": "none"}, "notes_on_the_results": {"notes": ["When HSE06 is made self-consistent with spin–orbit coupling, there is still no gap."]}, "run_times": {"this_property": ["HSE06 single point (12 atoms, 36 k-points): 23 s on 16 vCPUs (AMD EPYC).", "r²SCAN+SOC single point with band energies (12 atoms, 84 k-points, with a search for the band edges over many further k-points): 32 s on 16 vCPUs (AMD EPYC).", "HSE06+SOC single point (12 atoms, 36 k-points): 3.5 min on 16 vCPUs (AMD EPYC).", "r²SCAN single point (12 atoms, 3×3×3 k-mesh): 8 s on 4 vCPUs (AMD EPYC).", "r²SCAN single point (12 atoms, 256 k-points): 16 s on 16 vCPUs (AMD EPYC).", "r²SCAN single point with band energies (12 atoms, 135 k-points, bands at 189 k-points): 17 s on 16 vCPUs (AMD EPYC).", "Together these used 80 vCPU-minutes."]}}